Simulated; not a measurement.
{"formula": "TaNb2Se4", "space_group": "C2/m", "property": "orbital make-up of the electronic states", "method": {"name": "r²SCAN, with Löwdin's projections of the states", "program": "our DFT code", "known_error": "In our tests on 61 crystals, our DFT code and VASP agreed within 0.05 eV on a centre and 1 point on a share nine times in ten, but another choice of orbitals often changes a share by 10 to 60% of itself, and typically moves a centre by 0.1 eV, or by 0.3 for an early metal's d and 0.7 for a metal's p."}, "notes": ["Our DFT code projects the states on free atoms' orbitals, made orthogonal by Löwdin's method, and our own script averages over energy, so counts and shares are approximate.", "A shell's centre is the mean energy of the middle 80% of its filled states, over all its element's atoms, and its marks are the means around their 10% and 90% points. Its count includes its share of the bonds, so a formally empty shell has one too.", "Energies are from the Fermi level, and states are counted down to −17 eV. A shell may have gaps between its marks, so its centre is a mean and needn't be a level. Weight in a distant band can pull a mark far out, and the centre too.", "Densities of states are of both spins, and are converged to about 5%, except beside narrow peaks and in dips. Those at the Fermi level are averaged over about 0.1 eV, so beside a steep edge they take in its tail.", "The rest of the states lies in shells that aren't named, such as most elements' outer s, or in no orbital, as between the atoms. Most metals' empty p shells aren't projected on, so their neighbours' counts and shares take in part of that weight.", "These states are calculated without spin–orbit coupling, which would split Se 4p and Ta 5d.", "The remaining notes are on the crystal's structure and ground state.", "The magnetic orders were compared without spin–orbit coupling, which is strong on Ta, and can change which is lowest."], "caution": "The crystal's structure or ground state is in some doubt; see the notes after the results.", "structure": {"cell": {"a": 14.095, "b": 3.442, "c": 6.396, "beta": 114.59}, "sites": [["Ta", "2a", 0, 0, 0], ["Nb", "4i", 0.2573, 0, 0.33], ["Se", "4i", 0.1017, 0, 0.4435], ["Se", "4i", 0.3635, 0, 0.0273]], "relaxed_in": "r²SCAN", "starting_structure": "a calculated one from the Alexandria database"}, "values": {"filled_shells": {"Ta 5d": {"electrons_per_atom": 4.0, "centre_eV": -3.0, "lower_mark_eV": null, "upper_mark_eV": -0.2}, "Nb 4d": {"electrons_per_atom": 4.2, "centre_eV": -2.68, "lower_mark_eV": -7.7, "upper_mark_eV": -0.5}, "Se 4p": {"electrons_per_atom": 4.4, "centre_eV": -4.3, "lower_mark_eV": -6.2, "upper_mark_eV": -2.3}}, "states_at_the_fermi_level_per_eV_per_atom": 0.32, "mean_states_per_eV_per_atom_in_ranges_from_the_fermi_level": {"−1.5 to 0 eV": 0.56, "−0.3 to 0 eV": 0.56, "0 to 0.3 eV": 0.29, "0 to 1.5 eV": 0.47}, "shares_at_the_fermi_level_percent": {"Ta 5d": 52, "Nb 4d": 28, "Se 4p": 15, "the rest": 5}, "states_at_the_fermi_level_per_eV_per_atom_of_its_element": {"Ta 5d": 1.16, "Nb 4d": 0.31, "Se 4p": 0.082}}, "ground_state": {"method": "r²SCAN", "program": "our DFT code", "energy_above_hull_meV_per_atom": 79, "magnetic_order": "antiferromagnetic"}, "notes_on_the_results": {"notes": ["Part of Ta 5d lies far down, among the s bands, which pull its lower mark down to −8.6 eV, so that isn't given as a value.", "Within 1.5 eV of the Fermi level the density of states, per eV and atom and averaged over about 0.1 eV, is highest (0.92) at the lower end of that range. Within 1.5 eV of the Fermi level it is lowest (0.18) at −0.85 eV.", "The remaining notes are on the crystal's structure and ground state.", "DFT often gives a metal weak moments that the real one lacks, so this one's may not be real."]}, "run_times": {"this_property": ["Our DFT code, r²SCAN single point with density of states (14 atoms, 6×6×6 k-mesh, 1,320-point k-mesh for the density of states, spin-polarised): 4.4 min on 16 vCPUs (Intel Xeon)."]}}